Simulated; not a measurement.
{"defect": "interstitial H", "place": "5.0 Å into the Al₀.₂₅Ga₀.₇₅N from interface 2, the N face, (000-1), of Al₀.₂₅Ga₀.₇₅N under Al₂O₃", "stack": "Al₂O₃ on Al₀.₂₅Ga₀.₇₅N(0001)", "series": ["interstitial H beside site 64 in a stack of Al₂O₃ on GaN(0001), and in stacks of the same bonding, by the channel's share of Al"], "model": "The clean cell has 285 atoms and is 11.5 × 11.5 Å in the plane. It repeats 13 Å of Al₀.₂₅Ga₀.₇₅N and 11 Å of amorphous Al₂O₃, with no vacuum. The cell is a periodic stack of 13 Å of Al₀.₂₅Ga₀.₇₅N(0001), at GaN's r²SCAN lattice in the plane, and 11 Å of amorphous Al₂O₃, of about 3.2 g/cm³. The alloy's Al atoms lie at random, while its band edges are those of an ordered crystal. The channel's two faces have 12 N–Al, 10 Ga–O, 4 Al–O, 3 N–H and 1 Ga–H bonds. The film has just enough oxygen to close every shell. The learned potentials NEP89 and PET-MAD melted the film and cooled it over about 110 ps, with restraints that kept the faces' chosen bonds, the layers and a small dipole, and hindered its crystallising. It was chosen from several such quenches for a clean gap and a weak field in the channel, in r²SCAN, as Al₂O₃ on GaN(0001), whose elements were then changed. r²SCAN made and undid 24 defects in it, to let it settle, and relaxed its atoms and its period. A real interface has many local structures, and this is only one model. The disorder of so small a cell leaves a built-in field of about 0.6 V/nm in the film, in HSE06, which shifts its levels with depth. The Al₂O₃ has partly ordered, following the crystal, with its O in five planes, so it is no true glass, though its band edges are taken as the glass's.", "method": "Plane-wave PAW DFT in our DFT code, with waves that fade out about a cutoff of 510 eV and end at 561, the one k-point (¼, ¼, ¼) and 0.01 eV of Gaussian smearing. The meta-GGA r²SCAN and the screened hybrid HSE06 each relaxed all the atoms, at a fixed lattice. The learned potential PET-MAD, which knows no charge, relaxed 70 starts near this site and proposed 32 forms. Rough neutral single points, and then the relaxed states' orbitals, suggested which charges could be stable with the Fermi level between about -0.2 and 4.0 eV on HSE06's scale below. No charge past ±4 was tried, nor past ±2 in a cell that differs from the clean one only by an O atom or an added H. r²SCAN relaxed the likeliest forms, and some that were built by rule, with the charge +1, 0 or −1. In each charge that it held, it also relaxed any new form among the lowest two that another learned potential found from those forms and 32 or more distortions. That search had two rounds, whose starts and forms are counted together, repeats included. The second had more and other distortions, and handed up to twice as many forms to r²SCAN. HSE06 relaxed the lowest of them and further starts, with the charge +1, 0 or −1. Each charge's lowest state was then solved again, in every functional, with a free spin and a search for lower electronic states. A charge counts only if it stays at the defect. Its periodic images are removed by this study's own solution of Komsa and Pasquarello's model, with a Gaussian charge and a fitted dipole between layers of calculated permittivity, lined up at the far atoms. As a check, HSE06 relaxed each state again in a cell of twice the area, without that search. A layer's band edges are calculated apart, in the same functional on a k-mesh, and lined up by the potential at its inner atoms. They are the bulk material's, and lack a thin layer's confinement, though a monolayer's are those of the lone sheet. A crystal's have r²SCAN's shift from spin–orbit coupling, which nothing else has, and a glass's lie in the tails of its bands. No energy has vibrations or temperature.", "known_errors": "Against 10 measured levels of dangling bonds at Si and SiC under SiO₂, HSE06 was 0.58 eV off on average (28% of the gap). That failed our check, as it did no better between like cases than predicting no change. On Si its +1/0 levels were on average 0.31 eV too low (28%), and its 0/−1 levels 0.13 eV too high (12%). On SiC those of a C adatom over a second-layer C, which may not be the measured centre, were 2.01 eV too high (62%). On the hollow site, which was tried afterwards, its +1/0 level was 0.43 eV too low (13%), and its 0/−1 level 0.92 eV too high (28%). Against 46 measured levels of main-group defects in bulk crystals, placed in the middle of such stacks' channels, HSE06 gave a value for 43, and was 0.13 eV off on average (7% of the gap). That missed our marks, but beat predicting no change between like cases. Against 24 measured levels of transition metals placed likewise, HSE06 was 0.18 eV off on average (13% of the gap). That passed our check. Against 9 measured levels in insulators, which are less surely assigned, HSE06 gave a value for 7, and was 0.54 eV off on average (8% of the insulator's calculated gap), mostly too low. That missed our marks, but beat predicting no change between like cases. Against 36 measured valence offsets at insulators, HSE06 was 0.73 eV off on average (36% of their size), mostly too low. That missed our marks, but beat predicting no change between like cases. HSE06's isotropic hyperfine couplings were a median of 22% from 9 measured ones. That missed our marks, but beat predicting no change between like cases. This stack's HSE06 barrier for holes from Al₀.₂₅Ga₀.₇₅N into amorphous Al₂O₃, at its (0001) face, is 0.77 eV (77%) under the median of 2 laboratories' measurements. This stack's HSE06 barrier for electrons from Al₀.₂₅Ga₀.₇₅N into amorphous Al₂O₃, at its (0001) face, is 0.64 eV (30%) under one laboratory's measurement. A 4×4 k-mesh moved r²SCAN's formation energies of seven defects by up to 0.03 eV (about 1%) in a stack on Si that is 12 Å wide, and a Si vacancy's by 0.18 eV (about 5%) in one of 11 Å. The search for forms had one round unless the method says two, and it can miss a lower one, above all in a glass. After one round, a harder search put some charge over 0.1 eV lower in r²SCAN in 18 of 70 random defects, by 0.55 eV on average (19% of those formation energies) and up to 1.3. After two, a third round did so in 8 of 50 others, by 0.47 eV on average (23% of those formation energies) and up to 1.0. A state with fewer than two unpaired electrons had our DFT code's light search for lower electronic states, and its standard one lowered none of 180 such states. In 139 defects, VASP's r²SCAN levels on the same structures differed by 0.02 eV on average (0.8% of the first layer's HSE06 gap).", "notes": ["At a level outside the gap of Al₀.₂₅Ga₀.₇₅N, one of the two charges would in time give its carrier to those bands. It stays at the defect here, since this thin cell's gap is wider or its own atoms hold it."], "conventions": "Edges, levels and orbitals count from each functional's own valence edge of Al₀.₂₅Ga₀.₇₅N, where that layer comes nearest to the defect. A formation energy has the Fermi level there, and exchanges atoms with H₂ molecules. Atoms keep their numbers in the clean stack. The near atoms' places count from the defect's centre, with z across the layers. Each is at its periodic image nearest that, so a bond may cross the cell's edge. An IAO charge is an atom's charge in our DFT code's intrinsic atomic orbitals. A distortion includes any shift of whole layers against each other, which so small a cell can exaggerate.", "band_edges_eV": {"HSE06": {"Al₀.₂₅Ga₀.₇₅N": {"valence": 0.0, "conduction": 3.71}, "amorphous Al₂O₃": {"valence": -1.05, "conduction": 4.39}}, "HISS": {"Al₀.₂₅Ga₀.₇₅N": {"valence": 0.0, "conduction": 4.6}, "amorphous Al₂O₃": {"valence": -1.27, "conduction": 5.24}}, "TASK": {"Al₀.₂₅Ga₀.₇₅N": {"valence": 0.0, "conduction": 3.67}, "amorphous Al₂O₃": {"valence": -0.87, "conduction": 5.25}}, "r²SCAN": {"Al₀.₂₅Ga₀.₇₅N": {"valence": 0.0, "conduction": 2.89}, "amorphous Al₂O₃": {"valence": -0.77, "conduction": 3.6}}, "G₀W₀ from HSE06, in the bulk crystal, on HSE06's scale, with no like correction to the defect's levels": {"known_error": "G₀W₀'s edges aren't shown to be better than the hybrids'. It has no vertex terms or vibrations, its gap of Si is 1.41 eV, or 26% over the 1.12 measured at room temperature, and a start from r²SCAN made seven crystals' gaps 6 to 15% narrower.", "Al₀.₂₅Ga₀.₇₅N": {"valence": -0.83, "conduction": 3.65}}}, "lowest held charges as the Fermi level rises through the gap of Al₀.₂₅Ga₀.₇₅N": {"HSE06": ["+1", "−1"], "HISS": ["+1", "−1"], "TASK": ["+1", "−1"], "r²SCAN": ["+1", "−1"]}, "charge_transition_levels": [{"charges": "+1/0", "eV": {"HSE06": 3.9, "HISS": 4.47, "TASK": 3.53, "r²SCAN": 3.21}, "against Al₀.₂₅Ga₀.₇₅N": {"over the conduction edge": ["HSE06", "r²SCAN"], "in the gap": ["HISS", "TASK"]}, "in_HSE06": {"both_charges_can_be_the_lowest": false, "mass_weighted_distortion_angstrom_root_u": 7.2, "note": "The two charges differ in their bonds, so the distortion and any relaxation energy include that rebonding, which may have a barrier.", "from the edges of Al₀.₂₅Ga₀.₇₅N, eV": {"over_valence": 3.9, "under_conduction": -0.19}, "from the edges of amorphous Al₂O₃, eV": {"over_valence": 4.95, "under_conduction": 0.49}, "at the fixed atoms of charge 0": {"vertical_level_eV": 0.1, "relaxation_energy_eV": 3.8}, "eV in a cell of twice the area": 3.87}}, {"charges": "+1/−1", "eV": {"HSE06": 2.99, "HISS": 3.48, "TASK": 2.54, "r²SCAN": 2.38}, "against Al₀.₂₅Ga₀.₇₅N": {"in the gap": ["HSE06", "HISS", "TASK", "r²SCAN"]}, "in_HSE06": {"both_charges_can_be_the_lowest": true, "mass_weighted_distortion_angstrom_root_u": 7.8, "note": "The two charges differ in their bonds, so the distortion and any relaxation energy include that rebonding, which may have a barrier.", "from the edges of Al₀.₂₅Ga₀.₇₅N, eV": {"over_valence": 2.99, "under_conduction": 0.73}, "from the edges of amorphous Al₂O₃, eV": {"over_valence": 4.03, "under_conduction": 1.41}, "eV in a cell of twice the area": 2.97}}, {"charges": "0/−1", "eV": {"HSE06": 2.07, "HISS": 2.48, "TASK": 1.54, "r²SCAN": 1.55}, "against Al₀.₂₅Ga₀.₇₅N": {"in the gap": ["HSE06", "HISS", "TASK", "r²SCAN"]}, "in_HSE06": {"both_charges_can_be_the_lowest": false, "mass_weighted_distortion_angstrom_root_u": 2.0, "from the edges of Al₀.₂₅Ga₀.₇₅N, eV": {"over_valence": 2.07, "under_conduction": 1.64}, "from the edges of amorphous Al₂O₃, eV": {"over_valence": 3.12, "under_conduction": 2.32}, "at the fixed atoms of charge 0": {"vertical_level_eV": 3.28, "relaxation_energy_eV": 1.21}, "at the fixed atoms of charge −1": {"vertical_level_eV": 1.07, "relaxation_energy_eV": 1.0}, "eV in a cell of twice the area": 2.07}}], "U = E(q+1) + E(q−1) − 2E(q), in eV, by q": {"0": {"HSE06": -1.83, "HISS": -1.99, "TASK": -1.99, "r²SCAN": -1.66}}, "charge_states": [{"charge": "+1", "formation_energy_eV": {"HSE06": -0.93, "HISS": -1.37, "r²SCAN": -0.32}, "in_HSE06": {"net_spin_moment_mu_B": 0, "atoms": [{"atom": "H286", "bonds_angstrom": {"N68": 1.007}, "iao_charge": 0.24}, {"atom": "Ga53", "bonds_angstrom": {"N36": 1.879, "N41": 1.895, "N37": 1.906, "N8": 2.262}, "bond_angles_degrees": [91.4, 93.2, 93.9, 118.7, 119.8, 120.7], "iao_charge": 0.85, "iao_charge_in_the_clean_stack": 0.85}, {"atom": "N68", "bonds_angstrom": {"H286": 1.007, "Al86": 1.912, "Ga82": 1.972, "Ga81": 1.973}, "bond_angles_degrees": [98.8, 102.2, 107.7, 113.2, 115.6, 116.8], "iao_charge": -0.84, "iao_charge_in_the_clean_stack": -0.91}], "new_bonds_angstrom": {"N8–Ga53": 2.26, "N68–H286": 1.01}, "broken_bonds_angstrom": {"Ga53–N68": 2.95}, "largest_move_of_a_host_atom_angstrom": {"within 5 Å": 0.78, "beyond": 0.11}, "included_correction_for_periodic_images_eV": 0.09, "near_atoms_angstrom": {"Al49": [-1.29, 1.24, -0.88], "H286": [1.91, 0.63, 0.28], "N64": [-1.29, 1.24, 1.02], "Ga48": [-0.43, -1.83, -0.91], "N63": [-0.41, -1.82, 1.04], "N68": [1.85, 0.54, 1.28], "N33": [-1.72, -0.5, -1.51], "N37": [0.4, 1.78, -1.59], "Ga53": [1.76, 0.46, -1.67], "N36": [1.33, -1.37, -1.59], "Ga78": [-1.74, -0.54, 1.71], "Ga81": [1.35, -1.33, 1.68], "Ga82": [0.43, 1.83, 1.73], "Ga58": [-3.5, -1.05, -0.87], "Ga54": [0.9, 3.57, -0.91], "N73": [-3.51, -1.09, 1.09], "N69": [0.88, 3.59, 1.04], "N41": [3.57, 1.0, -1.55], "Al86": [3.64, 1.03, 1.75], "N8": [1.74, 0.49, -3.93]}}, "change of HSE06's formation energy in a cell of twice the area, eV": 0.03, "higher_forms_without_the_electronic_search": {"r²SCAN": [{"eV_higher": 0.23, "net_spin_moment_mu_B": 0, "new_bonds_angstrom": {"N36–H286": 1.02, "Ga52–H286": 1.85}, "broken_bonds_angstrom": {"N36–Ga52": 2.63}}, {"eV_higher": 0.26, "net_spin_moment_mu_B": 0, "new_bonds_angstrom": {"N64–H286": 1.03}}, {"eV_higher": 0.3, "net_spin_moment_mu_B": 0, "new_bonds_angstrom": {"N4–Al49": 2.05, "N64–H286": 1.01}, "broken_bonds_angstrom": {"Al49–N64": 3.01}}]}}, {"charge": "0", "formation_energy_eV": {"HSE06": 2.97, "HISS": 3.11, "r²SCAN": 2.89}, "in_HSE06": {"net_spin_moment_mu_B": 1, "atoms": [{"atom": "H286", "bonds_angstrom": {}, "iao_charge": 0.04}], "largest_move_of_a_host_atom_angstrom": {"within 5 Å": 0.04, "beyond": 0.01}, "hirshfeld_spins": {"H286": 0.35, "N64": 0.07, "N68": 0.06, "Al49": 0.06}, "hyperfine_couplings_MHz": [{"atom": "H286", "isotope": "H-1", "isotropic": 1188.9, "principal_values": [1186.8, 1187.6, 1192.3]}, {"atom": "N64", "isotope": "N-14", "isotropic": 18.5, "principal_values": [14.7, 14.7, 26.2]}, {"atom": "Al49", "isotope": "Al-27", "isotropic": -22.1, "principal_values": [-24.1, -23.9, -18.2]}, {"atom": "N63", "isotope": "N-14", "isotropic": 13.0, "principal_values": [10.1, 10.1, 18.8]}], "localised_orbitals": [{"eV": 0.34, "spin": "up", "filling": 1.0, "share_on_the_near_atoms": 0.74, "largest_shares": {"H286": 0.32, "N64": 0.1, "N63": 0.06, "N68": 0.06}}, {"eV": 3.04, "spin": "down", "filling": 0.0, "share_on_the_near_atoms": 0.82, "largest_shares": {"H286": 0.45}}], "included_correction_for_periodic_images_eV": 0.0, "near_atoms_angstrom": {"H286": [0.0, 0.0, 0.0], "Al49": [-1.27, 1.24, -0.88], "Ga53": [1.78, 0.49, -0.9], "Ga48": [-0.42, -1.81, -0.91], "N64": [-1.31, 1.25, 1.04], "N63": [-0.42, -1.84, 1.06], "N68": [1.85, 0.52, 1.08], "N33": [-1.75, -0.5, -1.51], "N37": [0.44, 1.79, -1.54], "N36": [1.36, -1.32, -1.54], "Ga81": [1.36, -1.29, 1.65], "Ga82": [0.47, 1.79, 1.67], "Ga78": [-1.75, -0.55, 1.71], "Ga58": [-3.5, -1.05, -0.87], "Ga54": [0.91, 3.58, -0.91], "N73": [-3.51, -1.09, 1.09], "N69": [0.88, 3.59, 1.05]}}, "change of HSE06's formation energy in a cell of twice the area, eV": 0.0, "higher_forms_without_the_electronic_search": {"HSE06": [{"eV_higher": 0.1, "net_spin_moment_mu_B": 1, "new_bonds_angstrom": {"Ga48–H286": 1.79, "N63–H286": 1.05}, "broken_bonds_angstrom": {"Ga48–N63": 2.84}}], "r²SCAN": [{"eV_higher": 0.1, "net_spin_moment_mu_B": 1, "new_bonds_angstrom": {"Ga48–H286": 1.77, "N63–H286": 1.06}, "broken_bonds_angstrom": {"Ga48–N63": 2.83}}]}}, {"charge": "−1", "formation_energy_eV": {"HSE06": 5.04, "HISS": 5.59, "r²SCAN": 4.44}, "in_HSE06": {"net_spin_moment_mu_B": 0, "atoms": [{"atom": "H286", "bonds_angstrom": {"Al49": 1.753, "Ga53": 1.824, "Ga48": 1.889}, "bond_angles_degrees": [107.6, 108.4, 108.9], "iao_charge": -0.27}], "new_bonds_angstrom": {"Ga48–H286": 1.89, "Al49–H286": 1.75, "Ga53–H286": 1.82}, "largest_move_of_a_host_atom_angstrom": {"within 5 Å": 0.16, "beyond": 0.05}, "localised_orbitals": [{"eV": 1.46, "spin": "both", "filling": 1.0, "share_on_the_near_atoms": 0.81, "largest_shares": {"H286": 0.36, "N37": 0.08, "N33": 0.08, "N36": 0.07}}], "included_correction_for_periodic_images_eV": 0.11, "near_atoms_angstrom": {"H286": [0.02, 0.01, -0.21], "Al49": [-1.17, 1.14, -0.83], "Ga53": [1.66, 0.47, -0.86], "Ga48": [-0.4, -1.71, -0.88], "N64": [-1.34, 1.28, 1.1], "N63": [-0.43, -1.86, 1.1], "N68": [1.87, 0.53, 1.12], "N33": [-1.81, -0.52, -1.56], "Ga81": [1.35, -1.28, 1.64], "Ga82": [0.46, 1.78, 1.67], "Ga78": [-1.73, -0.54, 1.7], "N37": [0.45, 1.86, -1.59], "N36": [1.4, -1.36, -1.59], "Ga58": [-3.52, -1.06, -0.88], "Ga54": [0.91, 3.59, -0.91], "N73": [-3.51, -1.09, 1.09], "N69": [0.88, 3.59, 1.05]}}, "change of HSE06's formation energy in a cell of twice the area, eV": 0.0, "higher_forms_without_the_electronic_search": {"HSE06": [{"eV_higher": 0.14, "net_spin_moment_mu_B": 0, "new_bonds_angstrom": {"Ga53–H286": 1.87, "Ga54–H286": 1.83, "Ga57–H286": 1.79}}], "r²SCAN": [{"eV_higher": 0.03, "net_spin_moment_mu_B": 0, "new_bonds_angstrom": {"Al49–H286": 1.77, "Ga58–H286": 1.83, "Ga59–H286": 1.84}}, {"eV_higher": 0.07, "net_spin_moment_mu_B": 0, "new_bonds_angstrom": {"Al49–H286": 1.76, "Ga50–H286": 1.84, "Ga54–H286": 1.83}}, {"eV_higher": 0.12, "net_spin_moment_mu_B": 0, "new_bonds_angstrom": {"Ga53–H286": 1.86, "Ga54–H286": 1.82, "Ga57–H286": 1.78}}, {"eV_higher": 0.16, "net_spin_moment_mu_B": 0, "new_bonds_angstrom": {"Ga78–H286": 1.79, "Ga81–H286": 1.88, "Ga82–H286": 1.82}}, {"eV_higher": 0.3, "net_spin_moment_mu_B": 0, "new_bonds_angstrom": {"Ga52–H286": 1.85, "Ga53–H286": 1.83, "Ga56–H286": 1.8}}]}}], "agreement_of_the_functionals": {"formation_energies_of_one_sign": "3 of 3"}, "run_times": ["r²SCAN relaxation in our DFT code, 28 runs (285 to 286 atoms): 55 to 933 s each on 16 vCPUs (AMD EPYC, AMD EPYC 9755, Intel Xeon, Intel Xeon 6975P-C).", "search of the defect's forms with the learned potential PET-MAD, 2 runs (286 atoms): 291 to 630 s each on 16 vCPUs (AMD EPYC).", "r²SCAN single point with a search for lower states in our DFT code, 4 runs (285 to 286 atoms): 111 to 760 s each on 16 vCPUs (AMD EPYC, AMD EPYC 9755, Intel Xeon).", "r²SCAN rough single points on the proposed forms in our DFT code, 6 runs (286 atoms): 138 to 206 s each on 16 vCPUs (AMD EPYC, Intel Xeon).", "relaxations with a learned potential, and not DFT, 6 runs (286 atoms): 10 to 19 s each on one shared H100.", "HSE06 relaxation in our DFT code, 4 runs (285 to 286 atoms): 315 to 675 s each on 16 vCPUs (AMD EPYC, Intel Xeon).", "HSE06 single point with a search for lower states in our DFT code (285 atoms): 36 s on one H200.", "HSE06 relaxation in our DFT code, 2 runs (286 atoms): 421 to 638 s each on 32 vCPUs (AMD EPYC, Intel Xeon).", "HSE06 single point with a search for lower states in our DFT code, 6 runs (286 atoms): 652 to 1,419 s each on 32 vCPUs (AMD EPYC, AMD EPYC 9755).", "HISS single point with a search for lower states in our DFT code, 3 runs (286 atoms): 880 to 2,124 s each on 32 vCPUs (AMD EPYC 9755, Intel Xeon).", "HISS single point with a search for lower states in our DFT code (285 atoms): 59 s on one H200.", "TASK single point with a search for lower states in our DFT code, 4 runs (285 to 286 atoms): 141 to 495 s each on 16 vCPUs (AMD EPYC, AMD EPYC 9755).", "HSE06 relaxation in our DFT code (570 atoms): 31 s on one H200.", "HSE06 relaxation in our DFT code, 3 runs (571 atoms): 38 to 64 s each on one H100."]}